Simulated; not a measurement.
{"formula": "Rh3B", "space_group": "Imm2", "property": "magnetic ground state among collinear orders", "method": {"name": "r²SCAN", "program": "dft", "known_error": "On metals with no moment on V to Ni or in an f shell in our tests, it told rightly whether a magnet has a net moment or is an antiferromagnet in 4 of 7, gave moments to 7 of 18 that have no magnetic order, and made weak magnets' moments several times too large. Its competing phases and elements may have used any of our builds. Put on one zero, their energies agreed within 0.13 meV per atom in nine of ten, but about one magnetic run in fifty ended in another state."}, "notes": ["The moments are spins alone, and a site's is that within a sphere whose radius is about 0.4 of its atom's shortest bond.", "A label such as Rh1 counts that element's sites, in the structure's order.", "The polarisation is averaged over about 0.1 eV."], "caution": "Some of these results are doubtful; see the notes after them.", "structure": {"cell": {"a": 2.773, "b": 7.572, "c": 4.638}, "sites": [["Rh", "2a", 0, 0, 0], ["Rh", "4d", 0, 0.1865, 0.4869], ["B", "2b", 0, 0.5, 0.1591]], "relaxed_in": "r²SCAN", "starting_structure": "a calculated one from the Alexandria database"}, "values": {"magnetic_order": "ferromagnetic", "kind_of_order_is_decided_in_this_method": false, "net_moment_μB_per_formula_unit": 0.84, "magnetisation_T": 0.2, "site_moments_μB": {"Rh1": 0.23, "Rh2": 0.28}, "spin_polarisation_at_fermi_level_percent": 2, "list_of_orders": [{"order": "parallel spins", "energy_meV_per_magnetic_atom": 0}, {"order": "no moments", "energy_meV_per_magnetic_atom": 1.9}]}, "ground_state": {"method": "r²SCAN", "program": "dft", "energy_above_hull_meV_per_atom": 62}, "notes_on_the_results": {"notes": ["By their coarse meshes of k-points, the list's energies can be several meV off.", "Another structure of this formula, one built by analogy with a form of Co₃B, in space group Pnma, lies 27 meV per atom below the crystal.", "The magnetic order is undecided, since the lowest states are too close to rank with confidence. One of them has no moments, and the values are for another. DFT often gives a metal weak moments that the real one lacks, so this one's may not be real.", "This is the lowest state found from ten collinear starts. The list's distances and energies, per Rh, are from rougher runs with fewer k-points, on the structure relaxed from parallel spins. With the two compared states relaxed and with the full k-points, the best other state lies 1.7 meV per Rh higher."]}}